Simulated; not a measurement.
{"formula": "Tl2Ca3F8", "space_group": "C2/m", "property": "effective masses", "method": {"name": "r²SCAN+rVV10 without spin–orbit coupling or phonons, as the bare bands' conductivity masses, averaged over each edge's carriers at 300 K", "program": "The DFT code and BoltzTraP2 26.3.1"}, "notes": ["A carrier's mass is the harmonic mean over directions.", "The distance to the next band is the least at one k-point, among the states within 0.1 eV of the edge.", "Spin–orbit coupling on its heavy atoms can change the masses markedly.", "Coordinates of k are in the reciprocal axes of the conventional cell.", "The remaining notes are on the crystal's structure and ground state.", "Without spin–orbit coupling, the gap in r²SCAN+rVV10 of a halide of Tl or Pb is typically about 10% too narrow.", "With spin–orbit coupling a gap in r²SCAN+rVV10 is usually too narrow, so it needn't be nearer the real one than the gap without."], "caution": "Some of these results are doubtful; see the notes after them.", "values": {"electron_mass_mₑ": 1.2, "electron_masses_by_direction_mₑ": {"along c": 0.79, "along b": 1.4, "normal to the bc plane": 2.1}, "electron_density_of_states_mass_mₑ": 2.2, "effective_density_of_conduction_states_at_300_K_per_cm3": 8.2e+19, "conduction_bottom_at": "zone-boundary point k = (0.5, 0.5, −0.5)", "distance_to_the_next_conduction_band_eV": 0.14, "hole_mass_mₑ": 3.7, "hole_masses_by_direction_mₑ": {"along b": 3.3, "at 5° from the normal to the bc plane": 3.6, "at 5° from c": 4.2}, "hole_density_of_states_mass_mₑ": 4.9, "effective_density_of_valence_states_at_300_K_per_cm3": 2.7e+20, "valence_top_at": "near k = (0.44, 0, 0.24)", "distance_to_the_next_valence_band_eV": 0.17}, "structure": {"cell": {"a": 12.747, "b": 7.035, "c": 6.015, "beta": 110.82}, "sites": [["Tl", "4i", 0.2878, 0, 0.8427], ["Ca", "2a", 0, 0, 0], ["Ca", "4h", 0, 0.2572, 0.5], ["F", "4i", 0.0877, 0, 0.402], ["F", "4i", 0.3982, 0, 0.5466], ["F", "8j", 0.0975, 0.2217, 0.8892]], "relaxed_in": "r²SCAN+rVV10", "starting_structure": "a calculated one from the Alexandria database"}, "ground_state": {"method": "r²SCAN+rVV10", "program": "dft", "energy_above_hull_meV_per_atom": 128, "magnetic_order": "none"}, "notes_on_the_results": {"on_the_method": {"known_error": "We have no test on bands as narrow as its holes', whose masses depend strongly on the functional, and whose real carriers often hop as small polarons."}}, "run_times": {"this_property": ["r²SCAN+rVV10 single point with band energies, 5 runs (13 atoms, 48 k-points): from 12 s (bands at 282 k-points) to 32 s (bands at 320 k-points) on 16 vCPUs (Intel Xeon), summing to 1.8 min.", "r²SCAN+rVV10 single point with band energies (13 atoms, 48 k-points, bands at 1 k-point): 30 s on 4 vCPUs (Intel Xeon).", "BoltzTraP2, band interpolation and Boltzmann transport (13 atoms, 4 bands, 568 irreducible k-points): 6 s on 4 vCPUs (Intel Xeon).", "Together these used 31 vCPU-minutes."]}}